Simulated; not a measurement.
{"formula": "NaYTe4O10", "space_group": "P4_2/nbc", "property": "each d shell's own U and V, and the gap and moments with them", "method": {"name": "linear response for U and V, starting from the crystal as relaxed in r²SCAN", "program": "dft", "settings": {"element": "Y"}, "run_in": "PBEsol+U+V", "as_run": ["The DFT code calculated U and V by linear response in PBEsol, without spin and with no atom moved, and repeated that until they were self-consistent."], "by_quantity": ["band gap: PBEsol with its own U and V"], "in_general": "U, the repulsion within a d shell, and V, that with the ligands' p shells, come from their occupations' response to shifted levels, self-consistently in PBEsol, on the ground state's structure and magnetic order. A U belongs to its functional and orbitals, here the 2+ ions'. Gaps missed measured ones by 0.7 eV on average. A 3d oxide's valence top can be falsely O p, as in LiCoO₂. The DFT code calculates the states, their responses and each U and V. Our own scripts take means, gaps and orbitals' shares from its outputs, and the middle of any V that it gives only as a range.", "caveats": ["U and V are calculated, but the orbitals on which they act were chosen here partly for giving gaps nearer to some measured ones, perhaps including this crystal's."]}, "notes": ["The DFT code calculated U and V by linear response in PBEsol, without spin and with no atom moved, and repeated that until they were self-consistent."], "values": {"mean_U_by_linear_response_in_eV": 2.83, "mean_V_to_the_ligands_by_linear_response_in_eV": 0.7, "band_gap_by_PBEsol+U+V_in_eV": 3.21, "largest_moment_of_an_atom_by_PBEsol+U+V_in_μB": 0, "d_share_of_the_valence-band_top_by_PBEsol+U+V_in_%": 0}, "structure": {"origin_choice": 2, "cell": {"a": 8.987, "c": 13.429}, "sites": [["Na", "4c", 0.25, 0.25, 0.25], ["Y", "4a", 0.25, 0.25, 0], ["Te", "16k", 0.0343, 0.5574, 0.1208], ["O", "8j", 0.5473, 0.5473, 0.25], ["O", "16k", 0.0299, 0.1245, 0.9477], ["O", "16k", 0.0936, 0.1695, 0.3716]], "relaxed_in": "r²SCAN", "starting_structure": "a measured one from the Crystallography Open Database"}, "notes_on_the_results": {"notes": ["U: Y 2.83 eV. V: Y–O 0.75 eV at 2.34 Å and 0.64 eV at 2.38 Å.", "Raising the d levels of one Y atom drives electrons out of its shell at 0.173 per eV with the potential held, and at 0.122 once the other electrons have responded. U is roughly the difference of those two rates' reciprocals.", "Occupations of the natural d orbitals, out of 1: Y, 1.22 electrons, 0.15 × 2, 0.12 × 2, 0.07 of each spin.", "Band gap: U and V give 3.21 eV, the same U alone gives 3.20 eV, and plain PBEsol gives 3.21 eV.", "Within 0.3 eV of the k-mesh's band edges, the valence band is 76% O p and 10% Te p, and the conduction band 71% Te p, 7% O p and 22% other orbitals. Here d is counted on the 2+ ions' orbitals, and the other orbitals are all the rest, such as s bands and the other cations' empty shells."]}, "run_times": {"this_calculation": ["PBEsol+U+V self-consistent Hubbard parameters by DFPT with ground states and bands (64 atoms, 2 k-points, 2-point q-mesh): 12 min on 60 vCPUs (Intel Xeon)."]}}